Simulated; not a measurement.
{"formula": "NaMn(AsO4)(CO3)", "space_group": "P2_1", "property": "effective masses", "method": {"name": "r²SCAN+U without spin–orbit coupling or phonons, as the bare bands' conductivity masses, averaged over each edge's carriers at 300 K", "program": "The DFT code and BoltzTraP2 26.3.1"}, "notes": ["A carrier's mass is the harmonic mean over directions.", "The distance to the next band is the least at one k-point, among the states within 0.1 eV of the edge.", "The moments are held in their order, which a real crystal may have lost at 300 K. Another order, even of nearly the same energy, can halve or double a heavy mass.", "These masses can depend strongly on the U, and with the same U two codes differed by a quarter in one of our tests. Real carriers in such a crystal may hop as small polarons, which are left out.", "The remaining notes are on the crystal's structure and ground state.", "In our tests on oxides, the gap in r²SCAN with a U missed measured ones by 0.5 eV on average, and was about as often too wide as too narrow.", "r²SCAN+U can choose the wrong magnetic order, or give one to a crystal that really has none."], "caution": "Some of these results are doubtful; see the notes after them.", "structure": {"cell": {"a": 5.228, "b": 6.318, "c": 9.127, "beta": 88.89}, "sites": [["Na", "2a", 0.1907, 0, 0.2941], ["Mn", "2a", 0.2289, 0.2163, 0.8374], ["C", "2a", 0.3438, 0.2139, 0.5864], ["As", "2a", 0.2892, 0.722, 0.936], ["O", "2a", 0.1077, 0.2213, 0.6401], ["O", "2a", 0.1186, 0.7301, 0.093], ["O", "2a", 0.2184, 0.5172, 0.8254], ["O", "2a", 0.2201, 0.9227, 0.8227], ["O", "2a", 0.4032, 0.1989, 0.4574], ["O", "2a", 0.3952, 0.2114, 0.0231], ["O", "2a", 0.5051, 0.2217, 0.696]], "relaxed_in": "r²SCAN+U (U = 1.7 eV on Mn)", "starting_structure": "a calculated one from the Materials Project"}, "values": {"electron_mass_mₑ": 2.0, "electron_masses_by_direction_mₑ": {"along b": 0.69, "at 6° from a": 37, "at 6° from the normal to the ab plane": 49}, "electron_density_of_states_mass_mₑ": 4.8, "effective_density_of_conduction_states_at_300_K_per_cm3": 2.6e+20, "distance_to_the_next_conduction_band_of_its_spin_eV": 0.06, "hole_mass_mₑ": 14, "hole_masses_by_direction_mₑ": {"at 24° from the normal to the bc plane": 7.9, "at 5° from [101]": 16, "along b": 36}, "hole_density_of_states_mass_mₑ": 11, "effective_density_of_valence_states_at_300_K_per_cm3": 8.7e+20, "distance_to_the_next_valence_band_of_its_spin_eV": 0.0}, "ground_state": {"method": "r²SCAN+U", "program": "dft", "energy_above_hull_meV_per_atom": 23, "magnetic_order": "antiferromagnetic"}, "notes_on_the_results": {"notes": ["The magnetic cell is twice as large as the crystal's primitive cell. That folds the bands, so the next band can be the same one, brought from another wavevector.", "The remaining notes are on the crystal's structure and ground state.", "The crystal's relaxation moved far from the starting structure.", "In rougher runs, whose k-points may differ, another magnetic order lies only 1.8 meV per Mn above the one that is given, and has a gap in r²SCAN+U that is about 0.4 eV narrower."], "on_the_method": {"known_error": "We have no test on magnets or on bands as narrow as its holes', whose masses depend strongly on the functional and the U, and whose real carriers often hop as small polarons."}}, "run_times": {"this_property": ["r²SCAN+U single point with band energies, 6 runs (44 atoms, 60 k-points, spin-polarised): from 75 s (bands at 1 k-point) to 18 min (bands at 320 k-points) on 16 vCPUs (Intel Xeon), summing to 56 min.", "BoltzTraP2, band interpolation and Boltzmann transport (44 atoms, 30 bands, 573 irreducible k-points): 16 s on 4 vCPUs (Intel Xeon).", "Together these used 15 vCPU-hours."]}}